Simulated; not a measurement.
{"formula": "TlCaCo2Cl8", "space_group": "P-1", "property": "core-level shift in X-ray photoemission", "of": {"line": "Co 2p", "reference": "CoTe₂, in space group 164"}, "method": {"name": "r²SCAN without a U or spin–orbit coupling, with a core electron taken out of one atom in a supercell of 48 atoms, and the valence electrons relaxed (ΔSCF). Our own script subtracts the reference crystal's result", "program": "VASP 6.6.1", "known_error": "Our only tests on magnets were ten lines of Fe, Co, Ni, NiO, Co₃Sn₂S₂, CuBi₂O₄ and VN (to which r²SCAN gives moments), of which divalent Cu's lay 1.5 eV below the measured one, and the others from 0.7 below to 0.4 above, while in ionic oxides without moments most lines were about 1 eV too high."}, "notes": ["Counted from the valence band's top, as the known error's measurements of such crystals are too, a shift tells as much of that top as of the atom's charge. Counted from the Fermi level, as most spectra are, the line would lie higher by up to that top's real distance from the conduction band. The top is r²SCAN's, whose error differs between kinds of state, so a small shift between two crystals with unlike tops may be the functional's.", "A positive shift is a higher binding energy than the reference's. The initial-state part is from the level's depth in the ground state, and the screening part is positive where the hole is screened less well than in the reference. Satellites, vibrations and surfaces are left out.", "The level's depth is from the crystal's own cell, and the screening part from two runs of the supercell with the same settings, with the hole and without. There the hole's atom is a species of its own, and the others may have softer PAW files.", "The reference was calculated at its structure as relaxed in r²SCAN+rVV10.", "The remaining notes are on the crystal's structure and ground state.", "In our tests on five chlorides and bromides, the gap in r²SCAN with a U was up to 1.5 eV too narrow.", "r²SCAN+U+rVV10 can choose the wrong magnetic order, or give one to a crystal that really has none."], "caution": "Some of these results are doubtful; see the notes after them.", "structure": {"cell": {"a": 6.291, "b": 6.373, "c": 9.525, "alpha": 71.59, "beta": 72.47, "gamma": 60.49}, "sites": [["Tl", "1a", 0, 0, 0], ["Ca", "1h", 0.5, 0.5, 0.5], ["Co", "2i", 0.2515, 0.2471, 0.2431], ["Cl", "2i", 0.1031, 0.7901, 0.6809], ["Cl", "2i", 0.2013, 0.5749, 0.3142], ["Cl", "2i", 0.3474, 0.303, 0.9965], ["Cl", "2i", 0.4321, 0.0998, 0.672]], "relaxed_in": "r²SCAN+U+rVV10 (U = 2.3 eV on Co)", "starting_structure": "a calculated one from the Alexandria database"}, "values": {"binding_energy_from_the_valence_band_top_eV": 778.96, "binding_energy_shift_eV": 0.9, "initial_state_part_eV": 0.81, "screening_part_eV": 0.09, "counted_from": "the valence band's top", "reference_counted_from": "the Fermi level"}, "ground_state": {"method": "r²SCAN+U+rVV10", "program": "our DFT code", "energy_above_hull_meV_per_atom": 129, "magnetic_order": "antiferromagnetic", "kind_of_order_is_decided_in_this_method": false}, "notes_on_the_results": {"notes": ["The spins were started in the crystal's antiferromagnetic order, but without its U. The reference, CoTe₂, is calculated with no moments allowed, so any shift includes what the moments themselves do. The calculated moment on Co, if it is real, would split the line into a multiplet. That is left out, since the level is averaged over both spins, so a spectrum's tallest peak may lie elsewhere. The hole changes its atom's valence moment from 2.7 to 1.7 μB. A real line then has satellites, and this is the energy of its best screened part.", "The permittivity couldn't be calculated, so the supercell is left charged, with no correction for that. The energies may be too low by 0.1 to 0.3 eV.", "The remaining notes are on the crystal's structure and ground state.", "The crystal's relaxation began in space group R-3 with 12 atoms in the primitive cell, and didn't keep that symmetry.", "The magnetic order is undecided, since the lowest states are too close to rank with confidence."]}, "run_times": {"this_property": ["VASP, r²SCAN ground state with its core levels, 2 runs: 1.9 min (3 atoms, 3,600 k-points) and 92 min (24 atoms, 192 k-points, spin-polarised) on 16 vCPUs (AMD EPYC).", "VASP, r²SCAN ΔSCF core-level binding energy from a ground state and a core-hole run, 2 runs: 18 min (54 atoms, 25 k-points) and 1.9 h (48 atoms, 8 k-points, spin-polarised) on 16 vCPUs (AMD EPYC).", "Together these used 61 vCPU-hours.", "Its runs, timed or not, include those on its reference."]}}